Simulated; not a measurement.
{"formula": "Ba2SeF2", "space_group": "Fddd", "property": "orbital make-up of the electronic states", "method": {"name": "r²SCAN+rVV10, with Löwdin's projections of the states", "program": "our DFT code", "known_error": "In our tests on 61 crystals, our DFT code and VASP agreed within 0.05 eV on a centre and 1 point on a share nine times in ten, but another choice of orbitals often changes a share by 10 to 60% of itself, and typically moves a centre by 0.1 eV, or by 0.3 for an early metal's d and 0.7 for a metal's p."}, "notes": ["Our DFT code projects the states on free atoms' orbitals, made orthogonal by Löwdin's method, and our own script averages over energy, so counts and shares are approximate.", "A shell's centre is the mean energy of the middle 80% of its filled states, over all its element's atoms, and its marks are the means around their 10% and 90% points. Its count includes its share of the bonds, so a formally empty shell has one too.", "What a shell has below the lowest energy that is counted, as in the 2s bands of N, O and F, is left out, so its count can be short.", "Energies are from the valence-band top, and states are counted down to −12 eV, or −17 for Ba 5p. A shell may have gaps between its marks, so its centre is a mean and needn't be a level. Weight in a distant band can pull a mark far out, and the centre too.", "The shares of the highest filled and the lowest empty state are means over any states that are degenerate with them. Those within 0.3 eV can differ, since a flatter band nearby can outweigh that state.", "The rest of the states lies in shells that aren't named, such as most elements' outer s, or in no orbital, as between the atoms. Most metals' empty p shells aren't projected on, so their neighbours' counts and shares take in part of that weight.", "The empty d shell of Ba is projected on for the shares, and not for the counts.", "The d shell of Ba is wide enough to take in part of the neighbours' states, so its weight in the filled states can be too high.", "These states are calculated without spin–orbit coupling, which would split Ba 5p and Se 4p.", "The remaining notes are on the crystal's structure and ground state.", "The gap in r²SCAN+rVV10 is typically 20 to 30% too narrow, by our tests."], "structure": {"origin_choice": 2, "cell": {"a": 8.483, "b": 11.006, "c": 11.098}, "sites": [["Ba", "16g", 0.125, 0.125, 0.4138], ["Se", "8a", 0.125, 0.125, 0.125], ["F", "16f", 0.125, 0.5006, 0.125]], "relaxed_in": "r²SCAN+rVV10", "starting_structure": "a calculated one from the Alexandria database"}, "values": {"filled_shells": {"Ba 5p": {"electrons_per_atom": 6.0, "centre_eV": -12.08, "lower_mark_eV": -12.5, "upper_mark_eV": -11.0}, "Se 4p": {"electrons_per_atom": 5.4, "centre_eV": -0.66, "lower_mark_eV": -1.1, "upper_mark_eV": -0.2}, "F 2p": {"electrons_per_atom": 5.7, "centre_eV": -4.74, "lower_mark_eV": -5.2, "upper_mark_eV": -4.1}}, "shares_within_0.3_eV_of_the_valence_band_top_percent": {"Se 4p": 87, "Ba 5d": 8, "F 2p": 1, "the rest": 4}, "shares_within_0.3_eV_of_the_conduction_band_bottom_percent": {"Ba 5d": 90, "F 2p": 6, "Se 4p": 1, "the rest": 4}, "shares_of_the_highest_filled_state_percent": {"Se 4p": 95, "Ba 5d": 2, "the rest": 3}, "shares_of_the_lowest_empty_state_percent": {"Ba 5d": 91, "F 2p": 6, "the rest": 3}}, "ground_state": {"method": "r²SCAN+rVV10", "program": "our DFT code", "energy_above_hull_meV_per_atom": 78, "magnetic_order": "none"}, "notes_on_the_results": {"notes": ["The highest energy at which Ba 5p holds most of the states is −11.81 eV, and the next band begins 1.25 eV above that."]}, "run_times": {"this_property": ["Our DFT code, r²SCAN+rVV10 single point with density of states, 2 runs (10 atoms, 5×5×5 k-mesh, 10×10×10 k-mesh for the density of states): 16 to 21 s each on 16 vCPUs (AMD EPYC).", "Of these, the runs added for the analysis of the shells (methods run: r²SCAN+rVV10) used 4.3 vCPU-minutes.", "Of these, the runs added for the analysis of the band edges (methods run: r²SCAN+rVV10) used 5.6 vCPU-minutes.", "A calculation may also rest on runs that weren't added for it."]}}